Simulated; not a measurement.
{"formula": "CaCO3", "space_group": "R-3c", "property": "the thermal expansion, the Grüneisen parameter, and the volume and bulk modulus when warm", "method": {"name": "quasi-harmonic phonons, starting from the crystal as relaxed in r²SCAN", "program": "The DFT code; the learned potential PET-OMAD; the learned potential PET-MAD; the learned potential PET-OMat", "settings": {"functional": "PBEsol", "axes": true}, "run_in": "PBEsol", "by_quantity": ["bulk modulus: PBEsol, Reuss's bound at 300 K, on the crystal relaxed again in that", "Grüneisen parameter: PBEsol, quasi-harmonic to first order, at 300 K, on the crystal relaxed again in that", "heat capacity: PBEsol, quasi-harmonic to first order, at constant pressure, with the electrons' part, if any, at 300 K, on the crystal relaxed again in that", "linear thermal expansion: PBEsol, quasi-harmonic to first order, at 300 K, on the crystal relaxed again in that; a mean over directions"], "in_general": "Phonons at a few wavevectors are calculated with the crystal pulled and pushed, after relaxing it in the chosen functional. Grüneisen's relation gives the expansion, at the volume of 0 K. Further anharmonicity and magnetic disorder are left out. For 50 simple crystals at 300 K, PBEsol and r²SCAN were typically 5–10% off measurement, and one time in ten a quarter off (Adachi, 2009; Corruccini and Gniewek, 1961; others). The DFT code gives the forces and stresses. Our own scripts take the compliance and the phonons by finite differences, and sum over the modes. Learned potentials, on structures that they relaxed, usually guide the choice of wavevectors and swelling.", "caveats": ["Learned potentials only chose its wavevectors and screened its stability.", "This first-order formula was chosen here over the full quasi-harmonic one because it matched measured expansions better, and this crystal may have been among those compared."]}, "caution": "Some of these results are doubtful; see the notes after them.", "structure": {"cell": {"a": 5.003, "c": 16.97}, "sites": [["Ca", "6b", 0, 0, 0], ["C", "6a", 0, 0, 0.25], ["O", "18e", 0.2571, 0, 0.25]], "relaxed_in": "r²SCAN", "starting_structure": "a measured one from the Crystallography Open Database"}, "values": {"mean_linear_thermal_expansion_at_300_K_by_PBEsol_in_10⁻⁶/K": 6.7, "mean_linear_thermal_expansion_from_300_to_1000_K_by_PBEsol_in_10⁻⁶/K": null, "mean_Grüneisen_parameter_at_300_K_by_PBEsol": 0.68, "thermal_pressure_coefficient_at_300_K_by_PBEsol_in_MPa/K": 1.49, "Reuss_bulk_modulus_at_300_K_by_PBEsol_in_GPa": "73.5 (and 76.6 at 0 K without vibrations)", "heat_capacity_at_constant_pressure_at_300_K_by_PBEsol_in_J/(K·mol_of_atoms)": 16.2, "volume_at_300_K_with_vibrations_by_PBEsol_in_Å³_per_atom": "12.29 (and 12.15 without them)", "mean_linear_thermal_expansion_at_300_K_in_the_full_quasi-harmonic_approximation_by_PBEsol_in_10⁻⁶/K": 7.0, "share_of_the_positive_part_of_the_expansion_at_300_K_that_modes_with_a_negative_Grüneisen_parameter_cancel_by_PBEsol_in_%": 33, "thermal_expansion_along_a_at_300_K_by_PBEsol_in_10⁻⁶/K": -2.4, "thermal_expansion_along_b_at_300_K_by_PBEsol_in_10⁻⁶/K": -2.4, "thermal_expansion_along_c_at_300_K_by_PBEsol_in_10⁻⁶/K": 25.0, "lowest_thermal_expansion_in_any_direction_at_300_K_by_PBEsol_in_10⁻⁶/K": -2.4, "highest_thermal_expansion_in_any_direction_at_300_K_by_PBEsol_in_10⁻⁶/K": 25.0}, "notes_on_the_results": {"notes": ["Thermal expansion, quasi-harmonic to first order, in the DFT code with PBEsol, after relaxing the crystal again in that method, to 12.15 Å³ per atom. The phonons are frozen waves at 3 special wavevectors, in supercells of up to 40 atoms, with the crystal pulled and pushed by up to 0.8%. As a check, a set that samples the zone more coarsely (2 special wavevectors, in supercells of up to 40 atoms) gives a mean coefficient of 6.6 × 10⁻⁶/K and a mean Grüneisen parameter of 0.67. Along an axis the two sets differ by up to 0.9. Both sets were chosen by the learned potentials PET-OMAD and PET-MAD, which give 2.6 and −6.4 × 10⁻⁶/K for the mean coefficient, on structures that the potentials relaxed and DFT didn't.", "At 300 K the mean linear coefficient is 6.7 × 10⁻⁶/K: −2.4 across c and 25.0 along c. The mean coefficient is 1.2 at 100 K, 5.2 at 200 K, 7.5 at 400 K, 7.9 at 500 K and 8.4 at 700 K. By 1000 K its length along an axis has changed by over 1.7%, beyond which this first-order theory isn't trusted. At face value, and if the crystal stays solid, it gives 8.7 at 1000 K, 8.8 at 1300 K and an average of 8.1 from 300 to 1000 K, which isn't counted as a result. The modes and the stiffness are kept as at 0 K, so a real crystal's coefficient usually rises further when hot.", "At 300 K the coefficient is the mean Grüneisen parameter, 0.68, times the heat capacity, 2.18 J/(K cm³), over three times the bulk modulus, 74.0 GPa by Reuss's bound, all at the volume that zero-point motion gives at 0 K. The first two multiply to the thermal pressure coefficient, by which the pressure rises at fixed volume: 1.49 MPa/K. The full quasi-harmonic approximation, which lets the crystal soften as it swells and here, as a simplification, takes each frequency as a straight line in the strain, gives 7.0 × 10⁻⁶/K, and in insulators tends to overshoot.", "The lowest third of the modes, at 135 cm⁻¹ on average and with 63% of their kinetic energy on O, have a Grüneisen parameter of −0.22, and add −1.1 × 10⁻⁶/K to the mean coefficient. For the middle third (358 cm⁻¹, 63% on O) those are 1.93 and 7.6, and for the highest (1098 cm⁻¹, 54% on O) 0.17 and 0.2. In the coarser set of wavevectors the parameters differ from these by up to 0.03, and the frequencies by up to 1%.", "Modes with a negative Grüneisen parameter, which stiffen as the crystal swells, take 3.3 × 10⁻⁶/K from the mean coefficient, which is 33% of what the rest adds. In the coarser set that share is 35%. They lie at 95 cm⁻¹ on average, with 65% of their kinetic energy on O.", "If the cell were held, the thermal pressure would grow by 0.89 across c and 1.82 along c, in MPa/K. The compliances that turn that into strain, at the volume of 0 K, are S₁₁ + S₁₂ = 7.31, S₁₃ = −4.92 and S₃₃ = 18.6 per TPa.", "Zero-point motion changes the static crystal's volume by +0.86%, and warming to 300 K by a further +0.28%, which makes 12.29 Å³ per atom. That takes the bulk modulus from the static crystal's 76.6 GPa to 73.5. The heat capacity at 300 K is 16.1 J/(K·mol of atoms) at constant volume, and 16.2 at constant pressure.", "The calculated modes' frequencies follow, in cm⁻¹ at the volume of 0 K, with each one's Grüneisen parameter under an even pressure in brackets. At q = (1/4, 0, 1/4), which stands for 25.0% of the zone: 54 (−1.74), 68 (−0.26), 106 (−2.00), 109 (−1.97), 133 (0.19), 134 (−0.61), 144 (1.26), 167 (0.95), 173 (0.63), 211 (1.69), 229 (2.26), 235 (1.38), 264 (2.17), 284 (2.26), 288 (2.64), 288 (2.56), 307 (2.13), 338 (1.66), 682 (0.25), 682 (0.26), 687 (0.26), 687 (0.27), 833 (−0.07), 836 (−0.07), 2 × 1075 (0.29), 1409 (0.29), 1426 (0.31), 1439 (0.30), 1518 (0.30). At q = (0, 1/4, 5/4), which stands for 25.0% of the zone: 76 (−2.04), 96 (−0.60), 100 (−1.05), 116 (−0.88), 128 (1.28), 135 (−0.01), 139 (0.85), 163 (0.16), 181 (1.08), 189 (1.35), 226 (1.71), 229 (1.80), 276 (2.61), 278 (2.33), 281 (2.74), 286 (2.71), 323 (1.77), 352 (1.44), 2 × 682 (0.25), 685 (0.26), 687 (0.27), 2 × 837 (−0.06), 2 × 1075 (0.29), 1404 (0.29), 1425 (0.28), 1431 (0.31), 1470 (0.29). At q = (1/4, 1/4, 3/4), which stands for 50.0% of the zone: 80 (−3.79), 89 (−2.05), 102 (−1.11), 120 (−0.48), 138 (0.11), 145 (0.10), 154 (0.35), 180 (0.83), 184 (1.07), 205 (1.99), 227 (1.72), 236 (1.39), 271 (2.60), 279 (2.06), 285 (2.64), 290 (2.48), 297 (2.36), 309 (1.97), 679 (0.25), 681 (0.26), 683 (0.27), 686 (0.27), 834 (−0.07), 835 (−0.07), 1075 (0.29), 1076 (0.29), 1422 (0.28), 1425 (0.28), 1465 (0.30), 1494 (0.30). Here q is in the reciprocal axes of the conventional cell.", "In DFT the crystal is stable at the wavevectors that were calculated, near the volume that zero-point motion gives it, and hasn't been tested elsewhere. It is stable throughout the zone in the learned potentials PET-OMAD, PET-MAD and PET-OMat, on structures that the potentials relaxed and DFT didn't. Left out are defects, melting and other changes of phase, and any anharmonicity beyond the modes' shift with strain."]}, "run_times": {"this_calculation": ["PBEsol single point, 206 runs: from 1 s (10 atoms, 108 k-points) to 23 s (40 atoms, 24 k-points) on 4 vCPUs (AMD EPYC), summing to 58 min.", "PBEsol relaxation (10 atoms, 108 k-points, 4 steps): 4 s on 4 vCPUs (AMD EPYC).", "The learned potential PET-OMAD, relaxation, and quasi-harmonic phonons in supercells (10-atom unit cell): 55 s on 4 vCPUs (Intel Xeon).", "The learned potential PET-MAD, relaxation, and quasi-harmonic phonons in supercells (10-atom unit cell): 79 s on 4 vCPUs (Intel Xeon).", "The learned potential PET-OMat, relaxation, and quasi-harmonic phonons in supercells (10-atom unit cell): 59 s on 4 vCPUs (Intel Xeon).", "Together these used 4.1 vCPU-hours."]}}